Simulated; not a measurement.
{"formula": "CaAuScSe3", "space_group": "P2_1/m", "property": "plasma frequency and Fermi velocity", "method": {"name": "r²SCAN", "program": "The DFT code and BoltzTraP2 26.3.1", "known_error": "In our tests on 28 metals, its plasma frequencies missed the measured ones by 13% in the median and were mostly too high, most of all in the magnets Fe and FeSn, at 1.7 and 2.6 times the measured."}, "notes": ["BoltzTraP2 interpolated the bands from 12144 irreducible k-points. The sums over the Fermi surface are at 300 K, without spin–orbit coupling. The plasma frequency is Drude's, unscreened. All electrons are taken to have one mean free path λ, which isn't calculated. Correlations that make electrons heavier are left out."], "caution": "Some of these results are doubtful; see the notes after them.", "structure": {"cell": {"a": 7.715, "b": 3.94, "c": 9.341, "beta": 105.38}, "sites": [["Ca", "2e", 0.2281, 0.25, 0.2703], ["Au", "2e", 0.1217, 0.25, 0.5788], ["Sc", "2e", 0.681, 0.25, 0.1708], ["Se", "2e", 0.0761, 0.25, 0.8459], ["Se", "2e", 0.5756, 0.25, 0.8668], ["Se", "2e", 0.6777, 0.25, 0.4679]], "relaxed_in": "r²SCAN", "starting_structure": "a calculated one from the Open Quantum Materials Database"}, "values": {"plasma_frequency_eV": 0.38, "rms_fermi_velocity_1e5_m_per_s": 2.29, "resistivity_times_mean_free_path_1e-16_ohm_m2": 863, "lowest_plasma_frequency_eV": 0.17, "highest_plasma_frequency_eV": 0.5, "resistivity_times_mean_free_path_along_best_axis_1e-16_ohm_m2": 481, "resistivity_times_mean_free_path_along_worst_axis_1e-16_ohm_m2": null}, "ground_state": {"method": "r²SCAN", "program": "dft", "energy_above_hull_meV_per_atom": 84, "magnetic_order": "none"}, "notes_on_the_results": {"notes": ["The plasma frequency is 0.50 eV along b, 0.38 at 7° from a and 0.17 at 7° from the normal to the ab plane, with a root mean square of 0.38. On their own k-mesh, these sums have 0.023 states per eV and atom at the Fermi level.", "The resistivity times λ is 481 × 10⁻¹⁶ Ω m² along b, 906 at 5° from a and 3400 at 5° from the normal to the ab plane, with a harmonic mean of 863. A product of over 999 isn't given as a value, since it is only rough, and the k-mesh's noise can make it far too low.", "A plasma frequency under 0.2 eV may be mostly the k-mesh's noise.", "In this method it has few carriers, whose number rests on a slight overlap of the bands, so these figures are only rough.", "The remaining notes are on the crystal's structure and ground state.", "The ground state's bands, in r²SCAN, touch or overlap only slightly, and that functional can close a real gap."]}, "run_times": {"this_property": ["r²SCAN single point with band energies, 22 runs (12 atoms, 168 k-points): from 16 s (bands at 84 k-points) to 68 s (bands at 1,439 k-points) on 16 vCPUs (AMD EPYC), summing to 16 min.", "BoltzTraP2, band interpolation and Boltzmann transport, 4 runs (12 atoms, 2 bands): from 2 s (84 irreducible k-points) to 9 s (1,536 irreducible k-points) on 4 vCPUs (AMD EPYC), summing to 16 s.", "BoltzTraP2, band interpolation and Boltzmann transport, 2 runs (12 atoms, 2 bands): 41 s (4,318 irreducible k-points) and 8.1 min (12,144 irreducible k-points) on 32 vCPUs (Intel Xeon).", "Together these used 9.0 vCPU-hours."]}}